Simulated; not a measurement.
{"formula": "C16H28N2O5", "space_group": "P1", "property": "band gap", "method": {"name": "HSE06, without phonons or spin–orbit coupling, but for the values that name the coupling", "program": "dft", "known_error": "In our tests on crystals of molecules or rare-gas atoms, HSE06's gap was 2 to 4.6 eV narrower than our G₀W₀'s and 3.8 narrower than one measured band gap, though 0.3 above one edge of absorption."}, "notes": ["Coordinates of k are in the reciprocal axes of the conventional cell."], "caution": "The crystal's structure or ground state is in some doubt; see the notes after the results.", "structure": {"cell": {"a": 5.783, "b": 7.503, "c": 9.835, "alpha": 99.48, "beta": 95.38, "gamma": 89.94}, "sites": [["C", "1a", 0, 0, 0], ["C", "1a", -0.0171, 0.4532, 0.0973], ["C", "1a", -0.0106, 0.4293, 0.2286], ["C", "1a", 0.0449, 0.6898, 0.8948], ["C", "1a", 0.0903, 0.1484, 0.651], ["C", "1a", 0.1284, 0.4956, 0.8935], ["C", "1a", 0.2893, 0.82, 0.11], ["C", "1a", 0.3414, 0.4687, 0.8121], ["C", "1a", 0.4009, 0.9566, 0.7376], ["C", "1a", 0.4387, 0.2767, 0.8046], ["C", "1a", 0.5568, 0.5304, 0.4935], ["C", "1a", 0.5596, 0.3225, 0.4741], ["C", "1a", 0.7718, 0.7745, 0.3998], ["C", "1a", 0.7072, 0.2626, 0.3514], ["C", "1a", 0.7729, 0.5828, 0.4303], ["C", "1a", 0.7724, 0.4376, 0.2998], ["H", "1a", -0.0162, 0.4123, 0.8371], ["H", "1a", 0.0653, 0.2829, 0.6248], ["H", "1a", 0.13, 0.098, 0.9836], ["H", "1a", 0.0973, 0.0543, 0.5542], ["H", "1a", 0.1517, 0.4002, 0.2853], ["H", "1a", 0.2196, 0.861, 0.2098], ["H", "1a", 0.2835, 0.4907, 0.7066], ["H", "1a", 0.2663, 0.8574, 0.6924], ["H", "1a", 0.4242, 0.9176, 0.0992], ["H", "1a", 0.3655, 0.6877, 0.1052], ["H", "1a", 0.456, 0.9366, 0.8429], ["H", "1a", 0.3835, 0.2655, 0.4543], ["H", "1a", 0.4012, 0.5773, 0.4387], ["H", "1a", 0.5523, 0.9364, 0.6783], ["H", "1a", 0.5596, 0.5959, 0.6014], ["H", "1a", 0.6374, 0.6042, 0.8208], ["H", "1a", 0.6212, 0.7964, 0.3291], ["H", "1a", 0.6385, 0.2768, 0.5674], ["H", "1a", 0.6285, 0.4707, 0.2276], ["H", "1a", 0.6142, 0.1681, 0.2679], ["H", "1a", 0.7661, 0.8717, 0.4951], ["H", "1a", 0.857, 0.9938, 0.9198], ["H", "1a", 0.8211, 0.4761, 0.0374], ["H", "1a", 0.929, 0.8009, 0.3523], ["H", "1a", 0.8651, 0.1958, 0.3853], ["H", "1a", 0.938, 0.0456, 0.1013], ["H", "1a", 0.951, 0.6143, 0.6125], ["H", "1a", 0.9414, 0.1116, 0.7022], ["O", "1a", 0.1763, 0.4423, 0.0253], ["O", "1a", 0.5079, 0.5987, 0.8766], ["O", "1a", 0.6345, 0.2544, 0.8595], ["O", "1a", 0.9121, 0.7141, 0.7915], ["O", "1a", 0.9768, 0.555, 0.5193], ["N", "1a", 0.1043, 0.8232, -0.0005], ["N", "1a", 0.3067, 0.1364, 0.7366]], "relaxed_in": "r²SCAN+rVV10", "starting_structure": "a measured one from the Crystallography Open Database"}, "values": {"band_gap_eV": 5.12, "gap_type": "indirect, but nearly direct", "valence_top_at": "zone-boundary point k = (0.5, 0.5, −0.5)", "conduction_bottom_at": "zone-boundary point k = (0.5, 0, −0.5)", "least_direct_gap_eV": 5.14, "least_direct_gap_at": "zone-boundary point k = (0.5, 0, −0.5)", "band_gap_with_spin_orbit_eV": 5.12}, "ground_state": {"method": "r²SCAN+rVV10", "program": "dft", "energy_above_hull_meV_per_atom": 164, "band_gap_eV": 4.09, "magnetic_order": "none"}, "notes_on_the_results": {"notes": ["Spin–orbit coupling doesn't change the gap in r²SCAN on this structure, and so is taken not to change HSE06's.", "The remaining notes are on the crystal's structure and ground state.", "The crystal's relaxation moved far from the starting structure.", "Its volume ends 8% smaller than in the measured structure from which it began. The calculation leaves out thermal and zero-point expansion."]}, "run_times": {"this_property": ["HSE06 single point with band energies (51 atoms, 18 k-points, bands at 6 k-points): 36 s on 16 vCPUs (AMD EPYC).", "r²SCAN single point, 2 runs (51 atoms): 11 s (24 k-points) and 26 s (105 k-points) on 16 vCPUs (AMD EPYC).", "r²SCAN single point with band energies, 3 runs (51 atoms, 24 k-points): from 13 s (bands at 15 k-points) to 38 s (bands at 115 k-points) on 16 vCPUs (AMD EPYC), summing to 74 s.", "r²SCAN+SOC single point with band energies (51 atoms, 24 k-points, with a search for the band edges over many further k-points): 1.7 min on 16 vCPUs (AMD EPYC).", "Together these used 66 vCPU-minutes.", "Of these, the runs added for a study of the band edges with spin–orbit coupling (methods run: r²SCAN, r²SCAN+SOC) used 56 vCPU-minutes.", "A calculation may also rest on runs that weren't added for it."]}}